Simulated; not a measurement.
{"material": "Imma BaAg₂(011) on P6₃/mmc Zr₂InN(0001)", "family": "joints between two conductors", "design": {"substrate": "Zr2InN", "film": "BaAg2", "fit": 1}, "method": "One abrupt interface between two stoichiometric slabs in vacuum, at 0 K, with the film strained to the substrate. Indices are on the axes of each space group's standard setting. Each crystal was relaxed beforehand in r²SCAN+rVV10 in VASP. The learned potential PET-MAD ranked its faces and endings, and with D3 chose the arrangement, and but for magnetic metals and some other magnets set the film's thinning and inner displacements and each slab's far face, which DFT holds as they are. r²SCAN+rVV10 in our DFT code (PAW, 480 eV, dipole correction) relaxed up to 6 Å on each side of the interface, and the same atoms of each slab alone, for up to three pairs of endings. The values are those of the pair with the highest work of separation less the cost of its two cuts, which is the potential's less what the bare slabs gain in DFT.", "check_against_measurements": {"summary": "The works were compared with published values for 30 pairs. The 6 pairs of solid elements, whose values rest on estimated surface energies, were 0.27 J/m² off (root mean square), but the 24 of a metal on a carbide, nitride or boride, mostly measured as liquid drops and then raised by 28% (the median by which the solid metals' calculated surface energies exceed their liquids' measured surface tensions), were 1.3 J/m² too high on average, and their differences hardly beat predicting none (1.15 against 1.26 J/m²). The work functions of 41 faces, nearly all of elements, were 0.31 eV off, and 0.11 eV too low on average. Works between other compounds, and the distance, are unchecked. About a fifth of the library was added after this comparison: most of its magnets, ordered alloys and semimetals, every crystal of over 24 atoms, and those with Pr, Nd or a noble gas.", "properties": {"work of separation": {"bar": "missed, with an error in a change of 1.18 J/m², against a bar of 0.45 and 1.44 for predicting no change", "least_change_taken_as_resolved": "1.45 J/m²"}, "contact potential": {"bar": "missed, with an error in a change of 0.41 eV, against a bar of 0.30 and 0.82 for predicting no change", "least_change_taken_as_resolved": "0.45 eV"}}}, "warnings": ["Nothing tests how far the two crystals would react in time, or whether this interface could be grown. Other faces, endings or oxygen contents can give very different values."], "caution": "Some of these results are doubtful; see the notes after them.", "substrate": {"formula": "Zr2InN", "space_group": "P6_3/mmc", "lattice_lengths_A": [3.285, 3.285, 14.876], "face": "(0001)", "cells_in_the_ending": 1, "outer_planes_before_relaxing": "Zr, N at 1.3 Å, Zr at 2.5 Å", "on_the_relaxed_bare_face": "each element's outermost atom lies at a depth of 0.0 Å for Zr, 1.2 Å for N and 4.9 Å for In", "bare_work_function_eV": 4.57}, "film": {"formula": "BaAg2", "space_group": "Imma", "lattice_lengths_A": [4.95, 7.989, 8.359], "face": "(011)", "cells_in_the_ending": 1, "outer_planes_before_relaxing": "BaAg, Ag at 1.1 Å, Ag at 2.3 Å", "on_the_relaxed_bare_face": "each element's outermost atom lies at a depth of 0.0 Å for Ba and 0.4 Å for Ag", "note": "The lattice lengths are the unstrained crystal's, and the bare levels the strained film's.", "bare_work_function_eV": 2.3}, "fit": "4 cells of BaAg₂(011) on 12 of Zr₂InN(0001), with [100] along [1-210], in 112.2 Å² and 144 atoms; the film is strained by −0.4% and −1.6% in the plane and +1.1% along its normal", "values": {"work_of_separation_J_per_m2": 1.96, "shortest_distance_across_A": 2.82, "contact_potential_eV": -2.27}, "standard_errors": {}, "definitions": {"work_of_separation_J_per_m2": "The energy to part the interface into two relaxed slabs, with the film still strained.", "shortest_distance_across_A": "The shortest distance between an atom of the substrate and one of the film.", "contact_potential_eV": "The film's work function less the substrate's, on the bare faces that join."}, "search": ["the learned potential PET-MAD, with D3's dispersion, relaxed 32 placings of 2 pairs of endings, and has a work of separation of 1.80 J/m² for this one", "Zr₂InN ends, before relaxing and in one cell of its face, in Zr, N at 1.3 Å, Zr at 2.5 Å", "BaAg₂ ends, before relaxing and in one cell of its face, in BaAg, Ag at 1.1 Å, Ag at 2.3 Å"], "other_endings": ["in the same DFT with Zr₂InN ending in In, Zr at 2.5 Å, which ranks 0.55 J/m² behind: contact potential −1.74 eV and work of separation 1.42 J/m², with a bare work function of 4.04 eV for Zr₂InN and Ag–In nearest across (its joined cell's furthest atom, of Ag, moved 1.51 Å; less sure, for a rearranged joined cell)"], "bonding": "shortest distance across 2.82 Å (Ag–Zr, the film's atom first); contacts within 1.17 times their covalent radii and 0.7 Å of both atoms' shortest: Ag–Zr 17.8 per nm² at 2.82–3.44 Å, Ba–Zr 3.6 per nm² at 3.50–3.69 Å", "structure": {"cell_A": [[-4.928, -8.536, 0.0], [9.856, -5.69, 0.0], [0.0, 0.0, 38.4]], "symbols": "In Zr N Zr In Zr N Zr In Zr N Zr In Zr N Zr In Zr N Zr In Zr N Zr In Zr N Zr In Zr N Zr In Zr N Zr In Zr N Zr In Zr N Zr In Zr N Zr In Zr N Zr In Zr N Zr In Zr N Zr In Zr N Zr In Zr N Zr In Zr N Zr In Zr N Zr In Zr N Zr In Zr N Zr In Zr N Zr In Zr N Zr In Zr N Zr Ba Ag Ag Ag Ag Ba Ba Ag Ag Ag Ag Ba Ba Ag Ag Ag Ag Ba Ba Ag Ag Ag Ag Ba Ba Ag Ag Ag Ag Ba Ba Ag Ag Ag Ag Ba Ba Ag Ag Ag Ag Ba Ba Ag Ag Ag Ag Ba", "substrate_atoms": 96, "positions_from_the_learned_potential_A": [[-1.65, -6.65, 6.91], [-0.0, -7.59, 9.41], [-1.64, -8.54, 10.63], [-1.64, -6.64, 11.9], [0.0, -7.59, 14.37], [-1.64, -6.64, 16.81], [-1.63, -8.54, 18.02], [-0.01, -7.57, 19.27], [6.57, -9.5, 6.91], [-1.65, -4.74, 9.41], [6.57, -11.38, 10.63], [6.57, -9.48, 11.9], [-1.64, -4.74, 14.37], [6.58, -9.48, 16.82], [-3.28, -5.71, 18.04], [-1.64, -4.74, 19.27], [3.28, -9.5, 6.91], [4.93, -10.43, 9.41], [3.28, -11.38, 10.63], [3.29, -9.48, 11.9], [4.93, -10.43, 14.37], [3.29, -9.49, 16.81], [3.28, -11.4, 18.02], [4.91, -10.44, 19.27], [1.64, -6.65, 6.91], [3.28, -7.59, 9.41], [1.64, -8.54, 10.63], [1.64, -6.64, 11.9], [3.29, -7.59, 14.37], [1.66, -6.64, 16.83], [1.66, -8.53, 18.04], [3.33, -7.63, 19.3], [-0.0, -3.8, 6.91], [1.64, -4.74, 9.41], [-0.0, -5.69, 10.63], [0.0, -3.79, 11.9], [1.64, -4.74, 14.37], [0.01, -3.8, 16.82], [0.01, -5.68, 18.02], [1.62, -4.74, 19.34], [8.21, -6.65, 6.91], [-0.0, -1.9, 9.41], [8.21, -8.54, 10.63], [8.21, -6.64, 11.9], [0.0, -1.9, 14.37], [8.22, -6.63, 16.83], [-1.63, -2.84, 18.02], [0.03, -1.89, 19.26], [4.92, -6.65, 6.91], [6.57, -7.59, 9.41], [4.93, -8.54, 10.63], [4.93, -6.64, 11.9], [6.57, -7.59, 14.37], [4.93, -6.65, 16.82], [4.94, -8.55, 18.03], [6.57, -7.6, 19.3], [3.28, -3.8, 6.91], [4.93, -4.74, 9.41], [3.28, -5.69, 10.63], [3.29, -3.79, 11.9], [4.93, -4.74, 14.37], [3.28, -3.8, 16.83], [3.26, -5.71, 18.07], [4.93, -4.78, 19.26], [1.64, -0.96, 6.91], [3.28, -1.9, 9.41], [1.64, -2.85, 10.63], [1.64, -0.95, 11.9], [-1.64, -10.43, 14.37], [-3.27, -9.48, 16.82], [1.65, -2.86, 18.03], [-1.63, -10.43, 19.3], [4.92, -12.34, 6.91], [-3.29, -7.59, 9.41], [9.86, -5.69, 10.63], [4.93, -12.33, 11.9], [-3.29, -7.59, 14.37], [4.94, -12.34, 16.83], [4.93, -14.2, 18.07], [-3.24, -7.61, 19.3], [6.57, -3.8, 6.91], [8.21, -4.74, 9.41], [6.57, -5.69, 10.63], [6.57, -3.79, 11.9], [3.29, -13.28, 14.37], [6.58, -3.8, 16.82], [6.59, -5.69, 18.03], [3.27, -13.26, 19.34], [-0.0, -9.5, 6.91], [1.64, -10.43, 9.41], [4.93, -2.85, 10.63], [0.0, -9.48, 11.9], [1.64, -10.43, 14.37], [0.01, -9.49, 16.82], [4.94, -2.86, 18.02], [1.63, -10.44, 19.27], [9.18, -5.78, 31.49], [6.21, -4.07, 31.04], [3.45, -11.01, 30.4], [5.62, -12.26, 29.09], [0.37, -0.69, 28.1], [7.28, -4.69, 27.98], [5.81, -12.4, 25.33], [2.96, -10.71, 25.77], [7.55, -4.78, 24.53], [8.58, -5.69, 22.06], [5.44, -12.24, 21.61], [2.81, -10.49, 22.52], [3.02, -5.07, 31.49], [0.05, -3.36, 31.04], [2.22, -1.76, 30.4], [4.39, -3.01, 29.09], [4.06, -5.67, 28.1], [1.12, -3.98, 27.98], [4.58, -3.14, 25.32], [1.73, -1.48, 25.77], [1.33, -4.15, 24.53], [2.63, -4.6, 22.07], [4.85, -3.15, 21.54], [1.66, -1.45, 22.51], [6.71, -10.05, 31.49], [3.74, -8.34, 31.04], [5.92, -6.74, 30.4], [8.08, -7.99, 29.09], [-2.1, -4.96, 28.1], [4.82, -8.96, 27.98], [8.29, -8.1, 25.32], [5.42, -6.46, 25.77], [5.13, -9.13, 24.51], [6.03, -9.55, 21.78], [-1.42, -2.65, 21.53], [5.36, -6.41, 22.51], [0.55, -9.34, 31.49], [-2.42, -7.62, 31.04], [-0.24, -6.03, 30.4], [1.92, -7.28, 29.09], [1.6, -9.94, 28.1], [-1.34, -8.25, 27.98], [2.14, -7.38, 25.33], [-0.75, -5.76, 25.77], [-1.03, -8.42, 24.51], [-0.23, -8.98, 21.78], [1.82, -7.14, 21.61], [-1.02, -5.74, 22.52]], "relaxed_positions_A": [[-1.65, -6.65, 6.91], [-0.0, -7.59, 9.41], [-1.64, -8.54, 10.63], [-1.64, -6.64, 11.9], [0.0, -7.59, 14.37], [-1.64, -6.64, 16.83], [-1.63, -8.54, 18.05], [-0.0, -7.57, 19.29], [6.57, -9.5, 6.91], [-1.65, -4.74, 9.41], [6.57, -11.38, 10.63], [6.57, -9.48, 11.9], [-1.64, -4.74, 14.37], [6.58, -9.49, 16.83], [-3.28, -5.7, 18.06], [-1.65, -4.73, 19.3], [3.28, -9.5, 6.91], [4.93, -10.43, 9.41], [3.28, -11.38, 10.63], [3.29, -9.48, 11.9], [4.93, -10.43, 14.37], [3.29, -9.49, 16.83], [3.28, -11.39, 18.04], [4.91, -10.44, 19.29], [1.64, -6.65, 6.91], [3.28, -7.59, 9.41], [1.64, -8.54, 10.63], [1.64, -6.64, 11.9], [3.29, -7.59, 14.37], [1.65, -6.64, 16.84], [1.65, -8.53, 18.06], [3.32, -7.6, 19.31], [-0.0, -3.8, 6.91], [1.64, -4.74, 9.41], [-0.0, -5.69, 10.63], [0.0, -3.79, 11.9], [1.64, -4.74, 14.37], [0.01, -3.8, 16.84], [0.0, -5.68, 18.04], [1.62, -4.75, 19.34], [8.21, -6.65, 6.91], [-0.0, -1.9, 9.41], [8.21, -8.54, 10.63], [8.21, -6.64, 11.9], [0.0, -1.9, 14.37], [8.22, -6.64, 16.84], [-1.63, -2.85, 18.05], [0.03, -1.89, 19.29], [4.92, -6.65, 6.91], [6.57, -7.59, 9.41], [4.93, -8.54, 10.63], [4.93, -6.64, 11.9], [6.57, -7.59, 14.37], [4.93, -6.64, 16.83], [4.94, -8.54, 18.05], [6.57, -7.6, 19.31], [3.28, -3.8, 6.91], [4.93, -4.74, 9.41], [3.28, -5.69, 10.63], [3.29, -3.79, 11.9], [4.93, -4.74, 14.37], [3.29, -3.8, 16.84], [3.28, -5.7, 18.08], [4.93, -4.77, 19.29], [1.64, -0.96, 6.91], [3.28, -1.9, 9.41], [1.64, -2.85, 10.63], [1.64, -0.95, 11.9], [-1.64, -10.43, 14.37], [-3.28, -9.49, 16.83], [1.65, -2.86, 18.06], [-1.64, -10.43, 19.31], [4.92, -12.34, 6.91], [-3.29, -7.59, 9.41], [9.86, -5.69, 10.63], [4.93, -12.33, 11.9], [-3.29, -7.59, 14.37], [4.94, -12.34, 16.84], [4.93, -14.21, 18.08], [-3.25, -7.61, 19.31], [6.57, -3.8, 6.91], [8.21, -4.74, 9.41], [6.57, -5.69, 10.63], [6.57, -3.79, 11.9], [3.29, -13.28, 14.37], [6.58, -3.8, 16.84], [6.58, -5.69, 18.06], [3.28, -13.26, 19.34], [-0.0, -9.5, 6.91], [1.64, -10.43, 9.41], [4.93, -2.85, 10.63], [0.0, -9.48, 11.9], [1.64, -10.43, 14.37], [0.01, -9.49, 16.83], [4.94, -2.86, 18.05], [1.63, -10.43, 19.3], [9.2, -5.8, 31.58], [6.23, -4.08, 31.13], [3.48, -11.03, 30.49], [5.65, -12.27, 29.18], [0.39, -0.71, 28.19], [7.31, -4.7, 28.07], [5.81, -12.41, 25.44], [2.96, -10.71, 25.85], [7.55, -4.8, 24.6], [8.56, -5.7, 22.11], [5.43, -12.25, 21.66], [2.79, -10.49, 22.6], [3.04, -5.09, 31.58], [0.07, -3.37, 31.13], [2.25, -1.78, 30.49], [4.42, -3.03, 29.18], [4.09, -5.69, 28.19], [1.15, -3.99, 28.07], [4.59, -3.16, 25.46], [1.74, -1.48, 25.85], [1.35, -4.15, 24.61], [2.63, -4.58, 22.11], [4.86, -3.13, 21.6], [1.64, -1.43, 22.58], [6.74, -10.06, 31.58], [3.77, -8.35, 31.13], [5.95, -6.76, 30.49], [8.11, -8.01, 29.18], [-2.07, -4.97, 28.19], [4.85, -8.97, 28.07], [8.31, -8.1, 25.46], [5.43, -6.47, 25.85], [5.14, -9.15, 24.57], [6.02, -9.56, 21.81], [-1.43, -2.66, 21.6], [5.34, -6.41, 22.58], [0.58, -9.35, 31.58], [-2.39, -7.64, 31.13], [-0.21, -6.05, 30.49], [1.95, -7.29, 29.18], [1.63, -9.95, 28.19], [-1.31, -8.26, 28.07], [2.15, -7.37, 25.44], [-0.75, -5.75, 25.85], [-1.01, -8.43, 24.57], [-0.22, -8.97, 21.81], [1.82, -7.13, 21.66], [-1.02, -5.72, 22.6]], "largest_force_eV_per_A": 0.032}, "notes_on_the_results": {"warnings": ["The joined cell has rearranged, moving an atom of Ag in BaAg₂ by 2.1 Å, and another search could end elsewhere."]}, "run_times": ["structure search with the learned potential PET-MAD and D3 (144 atoms): 146 s on 16 vCPUs (Intel Xeon).", "r²SCAN+rVV10 relaxation of a slab in our DFT code, 4 runs (96 to 144 atoms): 87 to 391 s each on 16 vCPUs (AMD EPYC, Intel Xeon).", "r²SCAN+rVV10 single point of a slab in our DFT code, 2 runs (144 atoms): 170 to 185 s each on 60 vCPUs (AMD EPYC, Intel Xeon).", "r²SCAN+rVV10 single point of a slab in our DFT code, 2 runs (96 atoms): 52 to 191 s each on 16 vCPUs (Intel Xeon).", "r²SCAN+rVV10 relaxation of a slab in our DFT code (48 atoms): 59 s on 16 vCPUs (AMD EPYC).", "r²SCAN+rVV10 single point of a slab in our DFT code (48 atoms): 381 s on 16 vCPUs (Intel Xeon)."]}